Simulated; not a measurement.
{"formula": "Cr2AlC", "space_group": "P6_3/mmc", "property": "relaxed structure and ground state", "method": {"name": "revPBE+D3", "program": "dft", "in_general": "The crystal is relaxed with density functional theory in a plane-wave PAW code, using revPBE+D3, with spin. That is revPBE, a GGA functional, with the D3(BJ) correction for dispersion forces. DFT starts from a learned potential's guess (PET-MAD or PET-OMat) where that lies near the starting structure, and from the starting structure too where the guess goes far. A few collinear magnetic orders are tried wherever a moment survives, and the relaxation keeps the starting symmetry unless such an order lowers it. All this is at 0 K, for perfectly ordered crystals, without zero-point energy, spin–orbit coupling or a Hubbard U."}, "values": {"volume_Å3_per_atom": 10.67, "density_g_per_cm3": 5.56, "formation_energy_eV_per_atom": -0.194, "band_gap_eV": 0.0, "magnetic_order": "antiferromagnetic", "net_spin_moment_μB_per_formula_unit": 0.0, "largest_atomic_spin_moment_μB": 0.49}, "structure": {"cell": {"a": 2.802, "c": 12.56}, "sites": [["Cr", "4f", "1/3", "2/3", 0.5861], ["Al", "2c", "1/3", "2/3", 0.25], ["C", "2a", 0, 0, 0]], "relaxed_in": "revPBE+D3", "starting_structure": "a calculated one from the Materials Project", "before_relaxation": {"space_group": "P6_3/mmc", "cell": {"a": 2.825, "c": 12.601}, "sites": [["Cr", "4f", "1/3", "2/3", 0.5851], ["Al", "2c", "1/3", "2/3", 0.25], ["C", "2a", 0, 0, 0]]}}, "notes_on_the_results": {"notes": ["Relaxed Cr₂AlC: space group P6_3/mmc, 8 atoms in the primitive cell, 10.67 Å³ per atom, 5.56 g/cm³", "Neighbours: Cr has 3 C at 1.95 Å, 3 Al at 2.62 Å and 9 Cr (3 at 2.70 and 6 at 2.80 Å). Al has 6 Cr at 2.62 Å and 6 Al at 2.80 Å [anticuboctahedron]. C has 6 Cr at 1.95 Å [CCr₆ octahedron].", "Formation energy: −0.194 eV per atom, from antiferromagnetic bcc Cr (space group Im-3m), fcc Al (space group Fm-3m) and graphite (space group P6_3/mmc).", "Magnetism: undecided, since the lowest states are too close to rank with confidence. The results here are for one of them, which is antiferromagnetic, with no net moment. Spins are opposed in 2/3 of the Cr–Cr pairs at 2.70 Å and in 2/3 at 2.80 Å. The spins form alternating (110) layers, 1.4 Å apart. The moments within atomic spheres, whose radii are about 0.4 of each atom's shortest bond and so grow with it, are Cr ±0.49 μB. DFT often gives a metal weak moments that the real one lacks, so these may not be real.", "This is the lowest state found from 16 collinear starts. On the structure relaxed from parallel spins, rougher runs with fewer k-points give the states these energies in meV per Cr, by the share of Cr–Cr pairs that are opposed: this order (2/3 at 2.70 Å), −3.9; no moments, 0. With each relaxed and with the full k-points, this state lies 3.4 meV per Cr below the state without moments.", "Band gap (revPBE+D3): none, so it is a metal. The density of states at the Fermi level, averaged over about 0.1 eV, is 0.66 per eV per atom."]}, "run_times": {"this_calculation": ["revPBE+D3 single point, 20 runs: from 7 s (8 atoms, 507 k-points, light settings) to 32 s (16 atoms, 294 k-points, spin-polarised, light settings) on 4 vCPUs (Intel Xeon), summing to 5.1 min.", "revPBE+D3 single point, 2 runs (16 atoms, spin-polarised): 8 s (528 k-points) and 20 s (600 k-points) on 16 vCPUs.", "revPBE+D3 relaxation, 4 runs (8 atoms, 507 k-points): from 12 s (6 steps) to 38 s (spin-polarised, 8 steps) on 4 vCPUs (Intel Xeon), summing to 90 s.", "revPBE+D3 relaxation, 3 runs (16 atoms, spin-polarised): from 12 s (224 k-points, 6 steps) to 21 s (180 k-points, 8 steps) on 16 vCPUs, summing to 48 s.", "revPBE+D3 single point with band energies (16 atoms, 528 k-points, bands at 242 k-points, spin-polarised): 69 s on 16 vCPUs (Intel Xeon).", "s-dftd3, D3 dispersion energies at several volumes (8 atoms): 2 s on 4 vCPUs (Intel Xeon).", "Together these used 65 vCPU-minutes."]}}